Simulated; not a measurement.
{"formula": "Y5Sb3", "space_group": "P6_3/mcm", "property": "surface energy and work function", "of": {"face": "(0 0 0 1)", "termination": "half a plane of Y, with Y3Sb3 at 1.57 Å beneath it as cut"}, "method": {"name": "r²SCAN+rVV10 on a slab", "program": "dft", "known_error": "In our r²SCAN tests on four faces of Fe and Ni, work functions were 0.25 to 1.0 eV too low, and Fe's mean surface energy matched measurement; other magnets' are untested."}, "notes": ["The slab was started in the crystal's magnetic order, and no other was tried at the face.", "The surface stress is rough: in our test on one face of a metal, it went from 0.8 to 1.9 N/m with the mesh and the thickness.", "The cut leaves half of one plane on each side, and a face that ends in a whole plane can have very different values.", "The cut breaks 20.2 Y–Y (3.15 to 3.86 Å) and 17.3 Y–Sb (3.19 to 3.39 Å) bonds per nm², for the two new faces together.", "The slab is bare and stoichiometric. A learned potential (PET-OMat) chose its cut and starting positions, from which r²SCAN+rVV10 relaxed it. A reconstruction may have been missed, and no other thickness was tried.", "The values leave out spin–orbit coupling."], "caution": "The crystal's structure or ground state is in some doubt; see the notes after the results.", "values": {"surface_energy_J_per_m2": 1.09, "work_function_eV": 2.76, "tensile_surface_stress_averaged_over_directions_N_per_m": 1.1, "outer_atoms_move_out_from_slab_middle_A": {"Y": -0.03}}, "structure": {"cell": {"a": 8.953, "c": 6.298}, "sites": [["Y", "4d", "1/3", "2/3", 0], ["Y", "6g", 0.2485, 0, 0.25], ["Sb", "6g", 0.6125, 0, 0.25]], "relaxed_in": "r²SCAN+rVV10", "starting_structure": "a calculated one from the Materials Project", "slab": {"atoms": 32, "thickness_A": 12.6, "surface_cell": {"a": 8.95, "b": 8.95, "gamma": 120.0}}}, "ground_state": {"method": "r²SCAN+rVV10", "program": "dft", "energy_above_hull_meV_per_atom": 0, "magnetic_order": "ferromagnetic", "kind_of_order_is_decided_in_this_method": false}, "notes_on_the_results": {"notes": ["Another cut of this face gives 1.07 J/m², as the mean of its two sides.", "The remaining notes are on the crystal's structure and ground state.", "Learned potentials relaxed some other structures of this formula and put them higher, and DFT didn't calculate them, so one may still be lower.", "The magnetic order is undecided, since the lowest states are too close to rank with confidence. DFT often gives a metal weak moments that the real one lacks, so this one's may not be real."]}, "run_times": {"this_property": ["The learned potential PET-OMat, first guess at the structure, which DFT may not use (16 atoms): 9 s on 4 vCPUs (AMD EPYC).", "The learned potential PET-OMat, screening and relaxations of candidate slabs, 3 runs (at most 96 atoms): from 50 s (1 face) to 4.2 min (11 faces) on 16 vCPUs (AMD EPYC), summing to 6.4 min.", "r²SCAN+rVV10 relaxation in a fixed cell, 5 runs (spin-polarised, cell with vacuum, 5 steps): from 63 s (32 atoms, 25 k-points) to 12 min (48 atoms, 20 k-points) on 16 vCPUs (AMD EPYC), summing to 22 min.", "r²SCAN+rVV10 single point, 8 runs (spin-polarised): from 37 s (16 atoms, 539 k-points) to 14 min (48 atoms, 35 k-points, cell with vacuum) on 16 vCPUs (AMD EPYC), summing to 32 min.", "Together these used 16 vCPU-hours.", "These runs were for 5 cuts of its faces together."]}}